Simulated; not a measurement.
{"formula": "Zn14GaAl", "space_group": "P4/mmm", "property": "electric field gradients and quadrupole couplings", "method": {"name": "r²SCAN", "program": "dft", "known_error": "In our tests on 74 crystals, 83 quadrupole couplings of various elements lay typically 10% from the measured ones, and within 25% four times in five, though small ones can be far off."}, "notes": ["The gradients are for atoms at rest. Vzz is the tensor's principal value of largest size. A coupling is the size of eQVzz/h, for the isotope's tabulated quadrupole moment Q (Stone, IAEA, INDC(NDS)-0833, 2021). A site's number counts its element's sites in the structure's order."], "caution": "Some of these results are doubtful; see the notes after them.", "values": {"sites": {"Zn1": {"Vzz_1e21_V_per_m2": -0.53, "asymmetry": 0.0, "isotope": "67Zn", "quadrupole_coupling_size_MHz": 1.55, "highest_NQR_line_MHz": 0.465}, "Zn2": {"Vzz_1e21_V_per_m2": -0.18, "asymmetry": 0.0, "isotope": "67Zn", "quadrupole_coupling_size_MHz": 0.533, "highest_NQR_line_MHz": 0.16}, "Zn3": {"Vzz_1e21_V_per_m2": -1.15, "asymmetry": 0.01, "isotope": "67Zn", "quadrupole_coupling_size_MHz": 3.4, "highest_NQR_line_MHz": 1.02}, "Zn4": {"Vzz_1e21_V_per_m2": null}, "Zn5": {"Vzz_1e21_V_per_m2": -0.6, "asymmetry": 0.22, "isotope": "67Zn", "quadrupole_coupling_size_MHz": 1.76, "highest_NQR_line_MHz": 0.522}, "Ga": {"Vzz_1e21_V_per_m2": null}, "Al": {"Vzz_1e21_V_per_m2": 0.28, "asymmetry": 0.0, "Vzz_axis": "along c", "isotope": "27Al", "quadrupole_coupling_size_MHz": 0.986, "highest_NQR_line_MHz": 0.296}}}, "structure": {"cell": {"a": 5.493, "c": 7.78}, "sites": [["Zn", "1a", 0, 0, 0], ["Zn", "1c", 0.5, 0.5, 0], ["Zn", "2e", 0, 0.5, 0.5], ["Zn", "2f", 0, 0.5, 0], ["Zn", "8r", 0.251, 0.251, 0.2457], ["Ga", "1b", 0, 0, 0.5], ["Al", "1d", 0.5, 0.5, 0.5]], "relaxed_in": "r²SCAN", "starting_structure": "a calculated one from the Alexandria database"}, "ground_state": {"method": "r²SCAN", "program": "dft", "energy_above_hull_meV_per_atom": 43, "magnetic_order": "none"}, "notes_on_the_results": {"notes": ["In 10²¹ V/m², Vzz comes out as −0.17 (asymmetry 0.54) at Zn4 and +0.33 (asymmetry 0.00) at Ga. That isn't given as a value, since it changes much with the k-points.", "By Löwdin's projections, Al's p orbital along the axis of Vzz holds 1.14 electrons, and the two across it 1.11 each on average. These counts move charge from anions to cations, so they compare only between sites with like neighbours, and to about 0.03 electron. In our tests an imbalance of under 0.2 electron followed the gradient poorly.", "At Zn1, Zn2, Zn3 and Zn5, a coarser mesh of k-points may change the gradient by up to a quarter, or by 0.04 × 10²¹ V/m² where it is small.", "The remaining notes are on the crystal's structure and ground state.", "Another structure of this formula, one built by analogy in space group P-6m2, lies 10 meV per atom below the crystal."]}, "run_times": {"this_property": ["r²SCAN single point with electric field gradients (16 atoms, 768 k-points): 14 s on 16 vCPUs (AMD EPYC).", "r²SCAN single point with electric field gradients (16 atoms, 392 k-points): 31 s on 4 vCPUs (AMD EPYC).", "r²SCAN single point (16 atoms, 864 k-points): 33 s on 16 vCPUs (AMD EPYC).", "Together these used 15 vCPU-minutes."]}}